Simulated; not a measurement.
{"title": "Dissociative adsorption, on bare Ru(0001): Cu(acac)₂ dissociates at its bond to acac", "sort": "dissociative adsorption", "process": "Steps of this sort occur in chemical vapour and atomic layer deposition. These molecules and this surface are one of many combinations that were calculated for comparison, and need not be a working process.", "equation": "Cu(acac)₂ → Cu(acac)* + acac*", "notation": "A star marks what is bound to the surface. acac is acetylacetonato.", "surface": "bare Ru(0001)", "molecules": ["Cu(acac)₂, bis(acetylacetonato)copper"], "series": [{"series": "on several surfaces: Cu(acac)₂ dissociates at its bond to acac", "what_changes": "the surface", "here": "bare Ru(0001)"}], "method": {"slab": "The slab was cut from the bulk crystal, with 4 atomic layers. The lowest 2 are held at the bulk's places. The cell has r²SCAN+rVV10's own lattice constants. For this record DFT relaxed all but the 32 held atoms of the slab's 64 (Ru₆₄), in a periodic cell of 10.79 by 10.79 Å at 120° (1.01 nm²) that is 25 Å high.", "dft": "Plane-wave PAW DFT in our DFT code, with a cutoff of 540 eV (around which the plane waves fade out), a 3×3 mesh of k-points shifted from Γ by 0.5 and 0.5 of a step, Gaussian smearing of 0.2 eV and a dipole correction. Each gas is one molecule in a box, at the same cutoff. Structures were converged on r²SCAN+rVV10's own forces, to 0.03 eV/Å unless a doubt says otherwise, by our optimiser, in which a learned potential only chooses the next point. Each energy is then a single point with a search for lower electronic states, magnetic ones included. The values in rev-vdW-DF2 and RPBE are such single points on r²SCAN+rVV10's structures, and not those methods' own minima or saddles. RPBE has no dispersion term, so can put a state that dispersion binds, as it does a large adsorbed molecule, far too high.", "search": "Paths were searched with the potential PET-MAD (PET-MAD-S 1.6, learned from r²SCAN without spin), with D3(BJ) added. From 6 choices of reacting atoms it relaxed 224 poses with the bonds half made, tried to climb from 40 of them to saddles, and drove the bonds from 52 other starts, and found 46 paths, repeats included. The choices were of these sorts: over one Ru atom; with the molecule's Cu brought to a Ru atom bonded to nine Ru, and its O to a Ru atom bonded to nine Ru. A second learned potential made 167 further searches for saddles and relaxed 200 poses of the adsorbed gas. The path that is given began as the second potential's proposal. 2 of the lowest paths were then tried in DFT. The record gives one that runs downhill from the gas if there is one, and otherwise the lowest, preferring those without side reactions. Each saddle has a negative curvature in DFT, and was followed down on both sides. A lower path, or another reaction altogether, may exist. Any barrier between the gas and the path's start wasn't searched for in DFT.", "zero_point_terms": "They are harmonic, from the vibrations of 9 atoms at and around the reacting bonds, with all the others held. Each is for r²SCAN+rVV10's own states, and needn't suit a method whose value is between others. None is given for a value whose free molecule isn't wholly among those atoms.", "warnings": "The optimiser's points go through the program's interface for dynamics, which can warn of a trajectory's energy whenever the search jumps to an unrelated structure. A real change of electronic state at a given structure shows against its single point, and is then listed as a doubt."}, "known_errors": ["This sort of step missed our check against measurements. Against 10 barriers from the gas to the dissociation of H₂, CH₄ and NH₃ on elemental metals, derived from experiments, r²SCAN+rVV10 was off by 0.34 eV on average (55% of their mean size), and too low in 9. Of 24 differences over 0.3 eV between those cases, r²SCAN+rVV10 had the right sign in 24, and was off by 0.26 eV (35%) on average. Most of the references are for a rigid face, where ours relaxes. That of H₂ on Ru is on the way in from the gas, where ours is a later saddle. No precursor was checked.", "In 97 random steps of this kind, searched with one potential, a second search with twice the tries found a path more than 0.1 eV lower, or one with no barrier, in 16, where barriers averaged 0.9 eV. Three slower ones hadn't ended, and neither search can find a mechanism that wasn't among its routes.", "On our structures, mostly of non-metals, VASP's single points repeated 133 of r²SCAN+rVV10's barriers to 0.008 eV on average (1% of their mean size), and 159 reaction energies to 0.012 eV (1%). A finer k-mesh moved such values by under 0.01 eV on average (under 1%), and by 0.17 eV at most.", "Energies are electronic ones, extrapolated to no smearing, with no zero-point, thermal or entropy terms and no spin–orbit coupling. They hold for this slab and coverage, and the slab's size wasn't varied for this case."], "doubts": ["Some of these results are doubtful; see the notes after them."], "reacting_bonds": {"site_and_mechanism": "with the molecule's Cu brought to a Ru atom bonded to nine Ru, and its O to a Ru atom bonded to nine Ru", "bonds_to_break": ["Cu65–O82", "Cu65–O86"], "pairs_that_the_search_drew_together": ["Cu65–Ru55", "O82–Ru51"]}, "outcome": "One saddle was found on the path.", "values": [{"quantity": "barrier, for a later part of the step", "definition": "The energy of the saddle less that of the path's start.", "eV": {"r²SCAN+rVV10": 0.23, "rev-vdW-DF2": 0.21, "RPBE": 0.16}, "agreement": "The slab's 2 methods with dispersion span 0.02 eV, or 9% of r²SCAN+rVV10's value.", "zero_point_term_to_add_eV": {"r²SCAN+rVV10": -0.01}}, {"quantity": "saddle's energy from the gas, for a later part of the step", "definition": "The energy of the saddle less that of the reactants apart. It's negative where the saddle lies below the gas's level.", "eV": {"r²SCAN+rVV10": -3.39, "rev-vdW-DF2": -2.84, "RPBE": 0.99}, "agreement": "The slab's 2 methods with dispersion agree on the sign, and span 0.55 eV, or 16% of r²SCAN+rVV10's value. RPBE, without dispersion, has the opposite sign to r²SCAN+rVV10."}, {"quantity": "reverse barrier, for a part of the step", "definition": "The energy of the saddle less that of the path's end.", "eV": {"r²SCAN+rVV10": 0.2, "rev-vdW-DF2": 0.27, "RPBE": 0.45}, "agreement": "The slab's 2 methods with dispersion span 0.07 eV, or 35% of r²SCAN+rVV10's value.", "zero_point_term_to_add_eV": {"r²SCAN+rVV10": -0.01}}, {"quantity": "largest rise", "definition": "Each method's own largest rise from one state to a later one, between the reactants and the products, among the states that it calculated. In r²SCAN+rVV10 it's from the path's start to the saddle.", "eV": {"r²SCAN+rVV10": 0.23, "rev-vdW-DF2": 0.21, "RPBE": 0.99}, "agreement": "The slab's 2 methods with dispersion span 0.02 eV, or 9% of r²SCAN+rVV10's value.", "zero_point_term_to_add_eV": {"r²SCAN+rVV10": -0.01}}, {"quantity": "reaction energy", "definition": "The energy of the path's end less that of the reactants apart. It's negative where the step releases energy. The product is the minimum in which this path ends, and may not be the lowest.", "eV": {"r²SCAN+rVV10": -3.59, "rev-vdW-DF2": -3.11, "RPBE": 0.54}, "agreement": "The slab's 2 methods with dispersion agree on the sign, and span 0.48 eV, or 13% of r²SCAN+rVV10's value. RPBE, without dispersion, has the opposite sign to r²SCAN+rVV10."}], "notes": ["Where two minima follow each other on the path, the saddle between them wasn't located. They can differ in conformation or in bonding.", "A separate search over sites and conformers found no product of this equation alone that lies more than 0.05 eV below this path's.", "No rate is given, since the barrier or the vibrations that were calculated don't support one."], "states": {"about": "All of these are r²SCAN+rVV10's, unless a key names another method. An atom's number is its place in the cell, and a bonded neighbour is any atom within about 1.3 times the sum of the covalent radii, which at a saddle can be a mere contact. Energies count from the surface before the step, with any arriving gas far away. An imaginary wavenumber is from DFT's curvature along a direction that the optimiser's model gave, so its size is a lower limit. Stiff vibrations are the harmonic ones above 1300 cm⁻¹, of the atoms around the reacting bonds alone. Atoms' moments are Hirshfeld's. Where a molecule has no bound empty level, its LUMO is a state of its box. A d band's centre is taken from 10 eV below the Fermi level to 5 eV above. The dipole is the whole cell's, and is positive where its positive end is on top.", "in_order": [{"state": "the surface before the step", "is": "a minimum", "bonded_neighbours_Å": {"Ru51": "9 Ru at 2.57 to 2.70", "Ru55": "9 Ru at 2.57 to 2.70"}, "bader_charges_e": {"Ru51": -0.06, "Ru55": -0.06}, "work_function_eV": 5.15, "d_band_centres_from_the_fermi_level_eV": {"Ru51": -1.65, "Ru55": -1.65}, "dipole_e_Å": 0.02}, {"state": "the arriving gas", "is": "a molecule of CuC₁₀H₁₄O₄", "lengths_Å": {"Cu65–O82": 1.91, "Cu65–O86": 1.91}, "stiff_vibrations_per_cm": [1430, 1560], "bonded_neighbours_Å": {"Cu65": "O72 1.91, O82 1.91, O86 1.91, O68 1.91", "O82": "C81 1.27, Cu65 1.91", "O86": "C84 1.27, Cu65 1.91"}, "bader_charges_e": {"Cu65": 1.21, "O82": -1.18, "O86": -1.18}, "moments_muB": {"molecule": 1.0, "Cu65": 0.62}, "homo_lumo_gap_eV": {"r²SCAN+rVV10": 1.88}}, {"state": "the path's start", "is": "a minimum", "energy_eV": -3.62, "lengths_Å": {"Cu65–O82": 1.9, "Cu65–O86": 2.29, "Cu65–Ru55": 2.61, "O82–Ru51": 2.1}, "stiff_vibrations_per_cm": [1396], "bonded_neighbours_Å": {"Ru51": "O82 2.10, 9 Ru at 2.55 to 2.76, Cu65 2.83", "Ru55": "9 Ru at 2.54 to 2.76, Cu65 2.61", "Cu65": "O72 1.85, O82 1.90, Ru55 2.61, Ru51 2.83", "O82": "C81 1.37, Cu65 1.90, Ru51 2.10", "O86": "C84 1.28, Ru56 2.16"}, "bader_charges_e": {"Ru51": 0.19, "Ru55": -0.02, "Cu65": 0.84, "O82": -1.14, "O86": -1.2, "sum over the atoms from the gas": -1.05}, "work_function_eV": 3.38, "dipole_e_Å": 0.97, "other_bonds_since_the_reactants": "Ru50–C67, Ru50–O68, Ru51–Cu65, Ru52–C81, Ru52–C83, Ru54–C69 and Ru56–O86 formed"}, {"state": "the saddle", "is": "a saddle", "energy_eV": -3.39, "lengths_Å": {"Cu65–O82": 2.48, "Cu65–O86": 2.01, "Cu65–Ru55": 2.43, "O82–Ru51": 2.07}, "imaginary_wavenumber_per_cm": 37, "stiff_vibrations_per_cm": [1377], "bonded_neighbours_Å": {"Ru51": "O82 2.07, 9 Ru at 2.57 to 2.75", "Ru55": "Cu65 2.43, 9 Ru at 2.50 to 2.73", "Cu65": "O72 1.88, O86 2.01, Ru55 2.43, Ru56 2.60, Ru60 2.98", "O82": "C81 1.32, Ru51 2.07", "O86": "C84 1.28, Cu65 2.01, Ru56 2.21"}, "bader_charges_e": {"Ru51": 0.24, "Ru55": -0.03, "Cu65": 0.66, "O82": -1.13, "O86": -1.21, "sum over the atoms from the gas": -1.02}, "work_function_eV": 3.48, "dipole_e_Å": 0.92, "other_bonds_since_the_reactants": "Ru49–H73, Ru50–C67, Ru50–O68, Ru52–C81, Ru52–C83, Ru54–C69, Ru56–Cu65, Ru56–O86 and 1 more formed, and Cu65–O68 parted"}, {"state": "intermediate 1", "is": "a minimum", "energy_eV": -3.43, "lengths_Å": {"Cu65–O82": 3.12, "Cu65–O86": 2.06, "Cu65–Ru55": 2.47, "O82–Ru51": 2.05}, "other_bonds_since_the_reactants": "Ru49–H73, Ru50–C67, Ru50–O68, Ru52–C81, Ru52–C83, Ru54–C69, Ru56–Cu65, Ru56–O86 and 2 more formed, and Cu65–O68 parted"}, {"state": "the path's end", "is": "a minimum", "energy_eV": -3.59, "lengths_Å": {"Cu65–O82": 4.24, "Cu65–O86": 3.08, "Cu65–Ru55": 2.57, "O82–Ru51": 2.03}, "stiff_vibrations_per_cm": [1499], "bonded_neighbours_Å": {"Ru51": "O82 2.03, 9 Ru at 2.56 to 2.75", "Ru55": "9 Ru at 2.54 to 2.73, Cu65 2.57", "Cu65": "O72 1.90, Ru60 2.44, Ru55 2.57, Ru59 2.58", "O82": "C81 1.31, Ru51 2.03", "O86": "C84 1.25, Ru56 2.13"}, "bader_charges_e": {"Ru51": 0.26, "Ru55": 0.03, "Cu65": 0.34, "O82": -1.11, "O86": -1.18, "sum over the atoms from the gas": -1.21}, "work_function_eV": 3.5, "dipole_e_Å": 0.9, "other_bonds_since_the_reactants": "Ru50–C67, Ru50–O68, Ru52–C81, Ru52–C83, Ru54–C69, Ru56–O86, Ru59–Cu65 and Ru60–Cu65 formed, and Cu65–O68 parted"}]}, "structures": {"about": "Positions in Å of the reacting groups and the atoms that hold them, with the vacuum along +z. The slab is periodic in its plane, so two bonded atoms may be printed a cell apart. The minima and saddles are r²SCAN+rVV10's.", "the path's start": "Ru49 1.32 0.76 12.32; Ru50 -0.03 3.13 12.34; Ru51 -1.38 5.45 12.28; Ru52 -2.70 7.80 12.51; Ru54 2.71 3.13 12.38; Ru55 1.38 5.48 12.26; Ru56 0.05 7.80 12.31; Ru59 4.04 5.48 12.27; Ru60 2.73 7.80 12.28; Cu65 0.23 5.62 14.60; C66 0.70 1.15 14.95; C67 0.98 2.56 14.50; O68 -0.04 3.36 14.45; C69 2.35 3.03 14.61; C70 2.72 4.33 15.08; C71 4.08 4.48 15.71; O72 1.99 5.36 15.13; H73 1.13 0.33 14.31; H74 1.14 0.98 15.94; H75 -0.38 0.99 14.99; H76 3.06 2.26 14.89; H77 4.79 3.74 15.34; H78 3.96 4.35 16.79; H79 4.45 5.48 15.53; C80 -3.83 6.21 15.05; C81 -2.56 6.70 14.39; O82 -1.65 5.68 14.36; C83 -2.19 8.08 14.69; C84 -0.86 8.49 14.96; C85 -0.57 9.59 15.94; O86 0.16 7.90 14.46; H87 -4.24 5.33 14.52; H88 -3.59 5.85 16.06; H89 -4.60 6.98 15.10; H90 -2.94 8.63 15.24; H91 -1.47 10.01 16.38; H92 0.01 10.37 15.43; H93 0.08 9.18 16.73", "the saddle": "Ru49 1.33 0.76 12.32; Ru50 -0.03 3.14 12.32; Ru51 -1.34 5.47 12.29; Ru52 -2.71 7.81 12.45; Ru54 2.70 3.15 12.38; Ru55 1.39 5.45 12.22; Ru56 0.04 7.83 12.34; Ru59 4.04 5.48 12.28; Ru60 2.72 7.77 12.31; Cu65 0.97 6.51 14.38; C66 0.75 1.14 14.91; C67 1.01 2.57 14.50; O68 0.00 3.34 14.39; C69 2.37 3.07 14.63; C70 2.66 4.34 15.24; C71 4.07 4.59 15.70; O72 1.82 5.24 15.48; H73 1.25 0.35 14.28; H74 1.18 0.96 15.90; H75 -0.32 0.95 14.92; H76 3.11 2.31 14.86; H77 4.77 3.82 15.37; H78 4.07 4.67 16.79; H79 4.38 5.56 15.30; C80 -3.68 5.80 14.91; C81 -2.44 6.49 14.42; O82 -1.37 5.71 14.35; C83 -2.35 7.90 14.72; C84 -1.13 8.55 15.03; C85 -1.06 9.62 16.08; O86 -0.01 8.26 14.50; H87 -4.02 4.93 14.28; H88 -3.43 5.29 15.85; H89 -4.51 6.49 15.07; H90 -3.21 8.29 15.25; H91 -2.04 9.93 16.44; H92 -0.50 10.47 15.70; H93 -0.49 9.22 16.93", "the path's end": "Ru49 1.32 0.76 12.32; Ru50 -0.01 3.15 12.33; Ru51 -1.35 5.46 12.29; Ru52 -2.70 7.81 12.43; Ru54 2.73 3.11 12.37; Ru55 1.36 5.46 12.27; Ru56 0.04 7.80 12.31; Ru59 4.04 5.47 12.29; Ru60 2.72 7.83 12.29; Cu65 2.67 6.41 14.27; C66 0.65 1.15 14.90; C67 1.11 2.53 14.49; O68 0.21 3.44 14.39; C69 2.53 2.79 14.62; C70 3.09 3.92 15.30; C71 4.47 3.73 15.88; O72 2.49 5.00 15.54; H73 1.02 0.29 14.27; H74 1.06 0.91 15.89; H75 -0.44 1.10 14.92; H76 3.11 1.89 14.79; H77 5.11 3.13 15.22; H78 4.38 3.19 16.83; H79 4.93 4.70 16.08; C80 -3.78 5.86 14.91; C81 -2.50 6.47 14.39; O82 -1.50 5.63 14.30; C83 -2.31 7.89 14.64; C84 -1.00 8.35 15.03; C85 -0.84 9.19 16.26; O86 0.05 8.02 14.43; H87 -4.17 5.01 14.28; H88 -3.53 5.34 15.84; H89 -4.58 6.58 15.07; H90 -3.12 8.34 15.20; H91 -1.77 9.65 16.57; H92 -0.07 9.94 16.09; H93 -0.50 8.54 17.07"}, "notes_on_the_results": {"doubts": ["Off the path, the search met a minimum at -4.01 eV in r²SCAN+rVV10, in which bonds have already changed (Cu65–O86 parted). So there may be an easier way, and no value counts from it.", "Cu65–O86 parted between intermediate 1 and the path's end, where no saddle was located, so the saddles given are those of other parts of the step.", "At the path's start Cu65–O86 parted already. No saddle was located for that, and one may lie higher.", "In the saddle the molecule comes within 1.9 Å of its periodic image, so the values are those of a crowded layer."]}, "run_times": ["search for the step's paths with the learned potential PET-MAD and D3(BJ) (93 atoms): 5,540 s on 16 vCPUs (AMD EPYC).", "first guesses at the step's saddles with the learned potential PET-MAD and D3(BJ) (93 atoms): 297 s on 16 vCPUs (Intel Xeon).", "searches for saddles and their ends with a learned potential, and not DFT, 3 runs (93 atoms): 14 to 353 s each on one shared H100.", "turning groups about their bonds, with no energies: 2 s on 4 vCPUs (AMD EPYC).", "relaxations with a learned potential, and not DFT, 2 runs (93 atoms): 47 to 74 s each on one shared H100.", "checks of the proposed structures with the learned potential PET-MAD and D3(BJ), 2 runs (93 atoms): 18 to 217 s each on 8 vCPUs (AMD EPYC, Intel Xeon).", "r²SCAN+rVV10 relaxation in our DFT code, with the learned potential PET-MAD choosing the steps (64 atoms): 85 s on 16 vCPUs (AMD EPYC).", "r²SCAN+rVV10 single point in our DFT code, with a search for lower electronic states (64 atoms): 482 s on 16 vCPUs (AMD EPYC).", "r²SCAN+rVV10 relaxation of a molecule in our DFT code, with the learned potential PET-MAD choosing the steps, 2 runs (29 atoms): 71 to 670 s each on 16 vCPUs (AMD EPYC).", "r²SCAN+rVV10 single point of a molecule in our DFT code, with a search for lower electronic states (29 atoms): 47 s on 16 vCPUs (AMD EPYC).", "r²SCAN+rVV10 search for saddles and their ends in our DFT code, with the learned potential PET-MAD choosing the steps (93 atoms): 15,435 s on 32 vCPUs (Intel Xeon).", "r²SCAN+rVV10 single point in our DFT code, with a search for lower electronic states, 9 runs (93 atoms): 403 to 1,045 s each on 32 vCPUs (AMD EPYC, AMD EPYC 9755, Intel Xeon).", "r²SCAN+rVV10 relaxation in our DFT code, with the learned potential PET-MAD choosing the steps, 5 runs (93 atoms): 436 to 3,190 s each on 32 vCPUs (AMD EPYC, AMD EPYC 9755, Intel Xeon).", "search for the lowest product with the learned potential PET-MAD and D3(BJ) (93 atoms): 460 s on 16 vCPUs (AMD EPYC).", "rev-vdW-DF2 single point of a molecule in our DFT code, with a search for lower electronic states (29 atoms): 40 s on 16 vCPUs (AMD EPYC).", "RPBE single point of a molecule in our DFT code, with a search for lower electronic states (29 atoms): 27 s on 16 vCPUs (AMD EPYC).", "rev-vdW-DF2 single point in our DFT code, with a search for lower electronic states, 2 runs (64 to 93 atoms): 359 to 401 s each on 16 vCPUs (AMD EPYC).", "RPBE single point in our DFT code, with a search for lower electronic states, 2 runs (64 to 93 atoms): 368 to 416 s each on 16 vCPUs (AMD EPYC).", "rev-vdW-DF2 single points on 3 structures in our DFT code, with a search for lower electronic states (93 atoms): 949 s on 16 vCPUs (AMD EPYC).", "RPBE single points on 3 structures in our DFT code, with a search for lower electronic states (93 atoms): 879 s on 16 vCPUs (AMD EPYC).", "r²SCAN+rVV10 force constants by finite differences in our DFT code, 6 runs (29 to 93 atoms): 461 to 4,143 s each on 16 vCPUs (AMD EPYC, Intel Xeon)."]}